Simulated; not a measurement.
{"formula": "Cs3Tl2NpCl9", "space_group": "P-3m1", "property": "orbital make-up of the electronic states", "method": {"name": "r²SCAN+U (U = 1 eV on Np), with Löwdin's projections of the states", "program": "dft", "known_error": "We haven't tested it with a U on an f shell, and without a U another choice of orbitals often changes a share by 10 to 60% of itself, and typically moves a centre by 0.1 eV, or by 0.3 for an early metal's d and 0.7 for a metal's p."}, "notes": ["The DFT code projects the states on free atoms' orbitals, made orthogonal by Löwdin's method, and our own script averages over energy, so counts and shares are approximate.", "A shell's centre is the mean energy of the middle 80% of its filled states, over all its element's atoms, and its marks are the means around their 10% and 90% points. Its count includes its share of the bonds, so a formally empty shell has one too.", "Energies are from the valence-band top, and states are counted down to −12 eV, or −17 for Cs 5p, Tl 6s, Tl 6p, Np 6d and Cl 3p. A shell may have gaps between its marks, so its centre is a mean and needn't be a level. Weight in a distant band can pull a mark far out, and the centre too.", "The U lowers the filled states of the shell that it acts on and raises the empty ones, so these figures depend on its size.", "In reality the 5f states of Np are much changed by spin–orbit coupling and by correlation, which are left out, so their figures are only a rough guide.", "The shares of the highest filled and the lowest empty state are means over any states that are degenerate with them. Those within 0.3 eV can differ, since a flatter band nearby can outweigh that state.", "The rest of the states lies in shells that aren't named, such as most elements' outer s, or in no orbital, as between the atoms. Most metals' empty p shells aren't projected on, so their neighbours' counts and shares take in part of that weight.", "The empty d shell of Cs isn't projected on, so the other atoms' shares take in part of that weight.", "The d shell of Np is wide enough to take in part of the neighbours' states, so its weight in the filled states can be too high.", "These states are calculated without spin–orbit coupling, which would split Cs 5p and Tl 6p.", "The remaining notes are on the crystal's structure and ground state.", "The ground state's moments on neptunium are the spins alone, without the orbital moments that spin–orbit coupling brings. The real moments on neptunium, and their order, may be quite different, or they may vanish.", "r²SCAN+U can choose the wrong magnetic order, or give one to a crystal that really has none."], "caution": "The crystal's structure or ground state is in some doubt; see the notes after the results.", "structure": {"cell": {"a": 8.275, "c": 10.026}, "sites": [["Cs", "1a", 0, 0, 0], ["Cs", "2d", "1/3", "2/3", 0.2618], ["Tl", "2d", "1/3", "2/3", 0.8283], ["Np", "1b", 0, 0, 0.5], ["Cl", "3e", 0.5, 0, 0], ["Cl", "6i", 0.1465, 0.8535, 0.6547]], "relaxed_in": "r²SCAN+U (U = 1 eV on Np)", "starting_structure": "a calculated one from the Alexandria database"}, "values": {"filled_shells": {"Cs 5p": {"electrons_per_atom": 6.0, "centre_eV": -8.04, "lower_mark_eV": -8.1, "upper_mark_eV": -8.0}, "Tl 6s": {"electrons_per_atom": 1.9, "centre_eV": -3.44, "lower_mark_eV": -5.4, "upper_mark_eV": -0.4}, "Tl 6p": {"electrons_per_atom": 0.9, "centre_eV": null, "lower_mark_eV": null, "upper_mark_eV": -1.0}, "Np 6d": {"electrons_per_atom": 2.2, "centre_eV": null, "lower_mark_eV": null, "upper_mark_eV": -3.5}, "Np 5f": {"electrons_per_atom": 3.8, "centre_eV": -2.06, "lower_mark_eV": -3.1, "upper_mark_eV": -1.4}, "Cl 3p": {"electrons_per_atom": 5.5, "centre_eV": -2.67, "lower_mark_eV": -4.0, "upper_mark_eV": -1.7}}, "shares_within_0.3_eV_of_the_valence_band_top_percent": {"Cl 3p": 48, "Tl 6s": 37, "Tl 6p": 8, "Np 5f": 3, "Np 6d": 1, "the rest": 3}, "shares_within_0.3_eV_of_the_conduction_band_bottom_percent": {"Np 5f": 83, "Cl 3p": 13, "Tl 6s": 1, "Tl 6p": 1, "the rest": 2}, "shares_of_the_highest_filled_state_percent": {"Cl 3p": 47, "Tl 6s": 37, "Tl 6p": 7, "Np 5f": 6, "the rest": 2}, "shares_of_the_lowest_empty_state_percent": {"Np 5f": 86, "Cl 3p": 11, "Tl 6p": 1, "the rest": 2}}, "ground_state": {"method": "r²SCAN+U", "program": "dft", "energy_above_hull_meV_per_atom": 49, "magnetic_order": "antiferromagnetic"}, "notes_on_the_results": {"notes": ["Part of Tl 6p lies far down, among the s bands, which pull its lower mark down to −14.6 eV, and can pull its centre too, which comes out at −5.27 eV, so neither is given as a value.", "Part of Np 6d lies far down, among the s bands, which pull its lower mark down to −15.3 eV, and can pull its centre too, which comes out at −5.80 eV, so neither is given as a value.", "The highest energy at which Cs 5p holds most of the states is −7.93 eV, and the next band begins 2.30 eV above that.", "The remaining notes are on the crystal's structure and ground state.", "The spins lie 8.3 Å or more apart and hardly couple, so they would be paramagnetic at all but the lowest temperatures.", "The electrons with a U may settle in several states, and this is the lowest that a search found in this cell."]}, "run_times": {"this_property": ["r²SCAN+U single point with density of states (30 atoms, 3×3×3 k-mesh, 168-point k-mesh for the density of states, spin-polarised): 4.6 min on 16 vCPUs (Intel Xeon)."]}}